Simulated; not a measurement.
{"formula": "AgAlSiS4", "space_group": "I-4", "property": "second-order optical susceptibility", "method": {"name": "r²SCAN perturbation theory to third order, for the electrons at low frequency with the ions held", "program": "The DFT code, with our own scripts for the figures over directions", "known_error": "In our tests on 17 crystals with gaps over 1.5 eV in r²SCAN, a main entry was typically 15% from the one measured with infrared light and at worst 3 times it, in NaNO₂, and small entries were far rougher."}, "notes": ["The response has local fields but no excitons, and keeps r²SCAN's own gap, which is about 3.4 eV on its k-mesh, though a mesh can miss the band edges.", "d is half of χ⁽²⁾, in Voigt's notation with x, y and z along a, b and c. Symmetry, and Kleinman's at low frequency, gives the entries that aren't listed, and all change sign in the inverted crystal.", "A powder's d is Kurtz and Perry's root mean square over orientations, which ignores phase matching. The largest d is a size, without its sign.", "Miller's ratio is the powder's d over the cube of the mean linear susceptibility.", "The remaining notes are on the crystal's structure and ground state.", "r²SCAN puts Cu's and Ag's filled d levels too high, so such a compound's gap is typically 0.6 to 1.1 eV too narrow, and can close."], "values": {"powder_d_pm_per_V": 7.68, "largest_d_with_pump_and_harmonic_polarised_alike_pm_per_V": 10.5, "light_polarised_for_that_d": "at θ = 55° from z and φ = −30° from x", "d_pm_per_V": {"d14": -7.81, "d31": 4.64}, "refractive_indices_for_light_polarised": {"across c": 2.229, "along c": 2.214}, "miller_ratio_pm_per_V": 0.125}, "structure": {"cell": {"a": 5.732, "c": 9.427}, "sites": [["Ag", "2a", 0, 0, 0], ["Al", "2b", 0, 0, 0.5], ["Si", "2c", 0, 0.5, 0.25], ["S", "8g", 0.2057, 0.2527, 0.364]], "relaxed_in": "r²SCAN", "starting_structure": "a calculated one from the Alexandria database"}, "ground_state": {"method": "r²SCAN", "program": "dft", "energy_above_hull_meV_per_atom": 7, "magnetic_order": "none"}, "run_times": {"this_property": ["r²SCAN DFPT Raman tensors and χ⁽²⁾ with their ground state (7 atoms, 3×3×3 k-mesh, 5×5×5 k-mesh for the density and further k-points of its own for the field's response): 45 s on 16 vCPUs (AMD EPYC)."]}}